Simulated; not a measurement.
{"formula": "K3Ta2AsS11", "space_group": "Cc", "property": "relaxed structure and ground state", "method": {"name": "r²SCAN", "program": "dft", "spin_orbit_shift_from": {"band gap": "r²SCAN+SOC", "formation energy": "r²SCAN+SOC"}, "in_general": "The crystal is relaxed with density functional theory in a plane-wave PAW code, using r²SCAN, a meta-GGA functional, with spin. DFT starts from a learned potential's guess (PET-MAD or PET-OMat) where that lies near the starting structure, and from the starting structure too where the guess goes far. A few collinear magnetic orders are tried wherever a moment survives, and the relaxation keeps the starting symmetry unless such an order lowers it. All this is at 0 K, for perfectly ordered crystals, without zero-point energy, spin–orbit coupling, a Hubbard U or long-range dispersion forces."}, "values": {"volume_Å3_per_atom": 25.49, "density_g_per_cm3": 3.47, "formation_energy_eV_per_atom": -0.983, "cohesive_energy_eV_per_atom": 4.15, "band_gap_eV": 2.13, "least_direct_gap_eV": 2.21, "formation_energy_with_spin_orbit_eV_per_atom": -0.98, "band_gap_with_spin_orbit_eV": 2.11, "magnetic_order": "none"}, "structure": {"cell": {"a": 14.444, "b": 12.679, "c": 9.607, "beta": 99.81}, "sites": [["K", "4a", 0, 0.0661, 0], ["K", "4a", 0.1236, 0.413, 0.7592], ["K", "4a", 0.2455, 0.0709, 0.6598], ["Ta", "4a", 0.1998, 0.23, 0.2801], ["Ta", "4a", 0.3892, 0.2914, 0.098], ["As", "4a", 0.4626, 0.1496, 0.8344], ["S", "4a", 0.0368, 0.1667, 0.6865], ["S", "4a", 0.0974, 0.3024, 0.0721], ["S", "4a", 0.1176, 0.3488, 0.4263], ["S", "4a", 0.1327, 0.0803, 0.3324], ["S", "4a", 0.2048, 0.2047, 0.0263], ["S", "4a", 0.3028, 0.4562, 0.0386], ["S", "4a", 0.3077, 0.4066, 0.2444], ["S", "4a", 0.3315, 0.2506, 0.4795], ["S", "4a", 0.3668, 0.1666, 0.3103], ["S", "4a", 0.4001, 0.3104, 0.844], ["S", "4a", 0.4066, 0.0993, 0.0324]], "relaxed_in": "r²SCAN", "starting_structure": "a measured one from the Crystallography Open Database", "before_relaxation": {"space_group": "Cc", "cell": {"a": 14.257, "b": 12.415, "c": 9.451, "beta": 100.12}, "sites": [["K", "4a", 0, 0.0671, 0], ["K", "4a", 0.1236, 0.4172, 0.7559], ["K", "4a", 0.2477, 0.0752, 0.6657], ["Ta", "4a", 0.2015, 0.2287, 0.2781], ["Ta", "4a", 0.3895, 0.2894, 0.094], ["As", "4a", 0.4659, 0.1484, 0.8279], ["S", "4a", 0.0386, 0.1686, 0.6828], ["S", "4a", 0.0967, 0.3052, 0.0686], ["S", "4a", 0.1202, 0.3489, 0.4289], ["S", "4a", 0.1321, 0.0787, 0.3321], ["S", "4a", 0.2045, 0.2043, 0.0201], ["S", "4a", 0.3028, 0.4581, 0.035], ["S", "4a", 0.3089, 0.4073, 0.2439], ["S", "4a", 0.336, 0.2475, 0.4804], ["S", "4a", 0.3691, 0.1612, 0.3073], ["S", "4a", 0.3999, 0.3108, 0.8359], ["S", "4a", 0.4057, 0.0947, 0.0237]]}}, "measured": ["Measured at 100 K: a = 14.257 Å, b = 12.415 Å, c = 9.451 Å and β = 100.12° (Bera et al., Journal of the American Chemical Society, 2008; COD 4101693). The relaxed volume is 5.3% larger. In the measured cell, the relaxed fractional coordinates put every atom within 0.10 Å of its measured place."], "notes_on_the_results": {"notes": ["Relaxed K₃Ta₂AsS₁₁: space group Cc, 34 atoms in the primitive cell, 25.49 Å³ per atom, 3.47 g/cm³", "Neighbours: K1 has 10 S at 3.25 to 3.75 Å [2 more S at 4.13 to 4.16 Å]. K2 has 11 S at 3.29 to 4.02 Å and 1 As at 3.94 Å [1 more S at 4.15 Å]. K3 has 10 S at 3.16 to 4.04 Å and 1 As at 3.44 Å [1 more S at 4.22 Å]. Ta1 has 7 S at 2.23 to 2.78 Å [distorted TaS₇ pentagonal bipyramid]. Ta2 has 7 S at 2.22 to 2.86 Å [distorted TaS₇ pentagonal bipyramid]. As has 3 S (1 at 2.24, 1 at 2.26 and 1 at 2.28 Å) and 2 K at 3.44 and 3.94 Å. S1 and S4 have 1 Ta at 2.22 to 2.23 Å and 4 K at 3.16 to 3.45 Å. S2, S6 and S8 have 1 S at 2.06 to 2.09 Å, 1 Ta at 2.45 to 2.47 Å (S–S–Ta 65 to 66°) and 2 K at 3.24 to 3.44 Å. S3 has 1 As at 2.26 Å, 1 Ta at 2.49 Å (As–S–Ta 109°) and 2 K at 3.29 and 3.43 Å. S5 has 1 S at 2.09 Å, 2 Ta at 2.47 and 2.86 Å and 3 K (1 at 3.41 and 2 at 3.73 Å). S7 has 1 S at 2.06 Å, 2 Ta at 2.46 and 2.78 Å and 2 K at 3.40 and 3.53 Å. S9 has 1 S at 2.08 Å, 2 Ta at 2.51 and 2.64 Å and 2 K at 3.66 and 3.95 Å. S10 has 1 As at 2.24 Å, 1 Ta at 2.48 Å (As–S–Ta 93°) and 1 K at 3.75 Å. S11 has 1 As at 2.28 Å, 1 Ta at 2.54 Å (As–S–Ta 90°) and 3 K (1 at 3.50, 1 at 3.54 and 1 at 3.94 Å). The shortest Ta–Ta distance is 3.58 Å.", "Formation energy: −0.983 eV per atom, from bcc K (space group Im-3m), bcc Ta (space group Im-3m), black As (space group Cmce, not its usual form) and orthorhombic S₈ (space group Fddd).", "Magnetism: no moments survive from a start with parallel spins.", "Band gap (r²SCAN): 2.13 eV, indirect, from the zone-boundary point k = (1, 0, 0) to a point near k = (0.86, 0, −0.58). At their nearest, the two edges' k-points lie 0.28 Å⁻¹ apart. The least direct gap is 2.21 eV, at a point near k = (0.2, 0.8, −0.37). Here k is in the reciprocal axes of the conventional cell.", "Band gap in r²SCAN, with spin–orbit coupling: 2.11 eV, against 2.13 eV without it. With it the least direct gap is 2.19 eV.", "In r²SCAN the coupling raises the formation energy by 0.003 eV per atom, to −0.980."]}, "run_times": {"this_calculation": ["The learned potential PET-MAD, first guess at the structure, which DFT may not use (34 atoms): 16 s on 4 vCPUs (AMD EPYC).", "r²SCAN single point, 2 runs (34 atoms): 14 s (12 k-points, spin-polarised) and 28 s (48 k-points) on 16 vCPUs.", "r²SCAN single point (34 atoms, 8 k-points): 24 s on 4 vCPUs (Intel Xeon).", "r²SCAN relaxation (34 atoms, 12 k-points, 7 steps): 33 s on 16 vCPUs (Intel Xeon).", "r²SCAN single point with band energies, 3 runs (34 atoms, 12 k-points): from 40 s (bands at 30 k-points) to 81 s (bands at 59 k-points) on 16 vCPUs, summing to 3.0 min.", "r²SCAN+SOC single point with band energies (34 atoms, 8 k-points, bands at 13 k-points): 57 s on 16 vCPUs (Intel Xeon).", "Together these used 87 vCPU-minutes."]}}